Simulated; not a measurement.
{"formula": "Ba2Mg(BO3)2", "space_group": "R-3m", "property": "point defect", "of": {"defect": "N on O's site"}, "method": {"name": "HSE06 supercell at one k-point, with the atoms held where r²SCAN left them after a search in PBEsol, and corrected for its size", "program": "VASP 6.6.1, with our DFT code for the band gap and the permittivities, and pydefect 0.10.1 for the correction"}, "notes": ["Charges from +1 to −1 were calculated, in a supercell of 66 atoms whose images lie 9.9 Å apart. There, at one mean-value k-point, away from Γ, VASP relaxed ten defect structures with PBEsol, and then, with r²SCAN, the best at each charge that the defect held. A relaxation stops, often at its first step in the second functional, once it is predicted to gain under 4 meV more in the first or 8 meV in the second, and that gain is counted. One that runs out of steps may have up to 50 meV left. The size correction (after Kumagai and Oba) uses a static permittivity of 10.7 to 12.5 by axis.", "Each charge's spin was chosen at a k-point that splits degenerate levels, and in PBEsol unless another came close there, so a higher one may be the true one. Only the nearest neighbours are listed, so longer bonds may be left out.", "The remaining notes are on the crystal's structure and ground state.", "The gap in r²SCAN is typically 20 to 30% too narrow, by our tests."], "caution": "Some of these results are doubtful; see the notes after them.", "structure": {"cell": {"a": 5.352, "c": 16.563}, "sites": [["Ba", "6c", 0, 0, 0.2238], ["Mg", "3a", 0, 0, 0], ["B", "6c", 0, 0, 0.4101], ["O", "18h", 0.1495, 0.8505, 0.5908]], "relaxed_in": "r²SCAN", "starting_structure": "a measured one from the Crystallography Open Database"}, "values": {"host_band_gap_eV": 6.61, "stable_charges": [1, 0, -1], "transition_levels": [{"charges": "+1/0", "above_valence_band_eV": 0.71, "below_conduction_band_eV": 5.9}, {"charges": "0/-1", "above_valence_band_eV": 2.69, "below_conduction_band_eV": 3.92}]}, "ground_state": {"method": "r²SCAN", "program": "our DFT code", "energy_above_hull_meV_per_atom": 0, "magnetic_order": "none"}, "notes_on_the_results": {"notes": ["VASP then ran HSE06 on three of the defect's structures and on the perfect cell, with the atoms held. Those are the states that were stable in r²SCAN or might become so, and the hybrid hasn't tested any other charge. The valence-band top is the perfect cell's highest level, moved by r²SCAN's step from its k-point to the true top, and the gap of 6.6 eV is HSE06's by our DFT code.", "As the Fermi level rises through the gap, the defect's charge goes from +1 to 0, then −1. (+1/0) lies 0.71 eV above the valence-band top and 5.90 eV below the conduction-band bottom. (0/−1) lies 2.69 eV above the valence-band top and 3.92 eV below the conduction-band bottom.", "Counting from the valence-band top, the study from r²SCAN's energies, in the same gap, has (+1/0) at 0.82 eV; (0/−1) at 2.77 eV.", "At a charge of −1, it has 1 B at 1.40 Å and 1 Mg at 2.06 Å, where O had 1 B at 1.39 Å and 1 Mg at 2.12 Å. At a charge of 0, with one unpaired electron and 76% of the atoms' spin on one N, it has 1 B at 1.43 Å and 1 Mg at 2.16 Å, where O had 1 B at 1.39 Å and 1 Mg at 2.12 Å. At a charge of +1, with two unpaired electrons and 73% of the atoms' spin on one N, it has 1 B at 1.49 Å and 1 Mg at 2.20 Å, where O had 1 B at 1.39 Å and 1 Mg at 2.12 Å.", "HSE06 often makes so wide a gap too narrow, by a few tenths of an eV or, in the widest, by over 2 eV, so levels may lie further from one edge or both than is given, and one just inside the true gap may be missed."], "on_the_method": {"known_error": "Only two deep acceptors' levels were checked, which were 0.06 and 0.13 eV deeper than measured."}}, "run_times": {"this_property": ["Our DFT code, r²SCAN single point (11 atoms, 108 k-points): 3 s on 4 vCPUs (AMD EPYC 9R45).", "Our DFT code, HSE06 single point with band energies (11 atoms, 50 k-points, bands at 1 k-point): 16 s on 16 vCPUs (AMD EPYC).", "Our DFT code, r²SCAN single point with band energies (11 atoms, 196 k-points, bands at 4 k-points): 7 s on 4 vCPUs (AMD EPYC).", "Our DFT code, r²SCAN DFPT Γ-point phonons, permittivity and Born charges with their ground state (11 atoms, 108 k-points, further k-points of its own for the field's response): 48 s on 4 vCPUs (Intel Xeon 6975P-C).", "pydefect, finite-size charge corrections, 11 runs: 2 to 3 s each on 4 vCPUs, summing to 26 s.", "Its runs, timed or not, include those on the perfect crystal, and the semilocal search for the defect's structures."]}}